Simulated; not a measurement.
{"formula": "Rb2PdF6", "space_group": "Fm-3m", "property": "relaxed structure and formation energy", "method": {"name": "r²SCAN", "program": "dft", "known_error": "On oxides and halides in our tests, it missed measured formation enthalpies by 0.07 eV per atom and volumes by 1% on average. Its competing phases and elements may have used one too. Put on one zero, their energies agreed within 0.13 meV per atom in nine of ten, but about one magnetic run in fifty ended in another state."}, "notes": ["A learned potential took the relaxation's first steps, and DFT finished it. No distortion of lower symmetry was looked for, except any that an order of spins or orbitals brings, so the crystal may be unstable against one.", "The hull is built from a list of measured and predicted phases of these elements, in the same method. Most of those were relaxed by a learned potential and then loosely by DFT, which in a few left the potential's cell as it was.", "In our tests the cohesive energies of 22 transition metals missed by 0.4 eV per atom on average, and a compound carries its elements' errors in proportion.", "The formation energy is relative to bcc Rb, fcc Pd (ferromagnetic in r²SCAN, unlike the real metal; the moments lower it by about 10 meV per atom) and F₂ molecules.", "In our tests on compounds of Rh, Ir, Pd, Pt or Au with oxygen or a halogen, the gap in r²SCAN was typically 30 to 50% narrower than HSE06's, which may itself be too wide."], "values": {"formation_energy_eV_per_atom": -2.34, "energy_above_hull_meV_per_atom": 0, "cohesive_energy_eV_per_atom": 3.55, "band_gap_eV": 2.82, "gap_is_direct": true, "least_direct_gap_eV": 2.82, "density_g_per_cm3": 4.18, "volume_Å3_per_atom": 17.29, "magnetic_order": "none", "dimensions_of_bonding": 3, "is_polar": false, "nearest_neighbours_Å": {"Pd–F": 1.92, "Rb–F": 3.03}, "neighbours": {"Rb": "12 F at 3.03 Å [RbF₁₂ cuboctahedron]", "Pd": "6 F at 1.92 Å [PdF₆ octahedron]", "F": "1 Pd at 1.92 Å and 4 Rb at 3.03 Å"}, "shortest_distances_of_other_pairs_Å": {"Rb–Pd": 3.7}, "lowest_mixture_of_other_formulas": [{"formula": "Rb3PdF7", "space_group": "P4/mbm", "share_of_atoms": 0.611, "formation_energy_eV_per_atom": -2.433, "structure_is_by_analogy": true}, {"formula": "RbPdF5", "space_group": "P2_12_12_1", "share_of_atoms": 0.389, "formation_energy_eV_per_atom": -2.023, "structure_is_by_analogy": true}], "energy_above_that_mixture_meV_per_atom": -67}, "measured": ["Measured: volume 17.48 Å³/atom (diffraction)."], "structure": {"cell": {"a": 8.538}, "sites": [["Rb", "8c", 0.25, 0.25, 0.25], ["Pd", "4a", 0, 0, 0], ["F", "24e", 0.2246, 0, 0]], "relaxed_in": "r²SCAN", "before_relaxation": {"source": "a calculated one from the Materials Project", "space_group": "Fm-3m", "cell": {"a": 8.488}, "sites": [["Rb", "8c", 0.25, 0.25, 0.25], ["Pd", "4a", 0, 0, 0], ["F", "24e", 0.2265, 0, 0]]}}, "notes_on_the_results": {"notes": ["Another structure of this formula, one built by analogy with a form of Rb₂PtF₆, in space group P-3m1, lies 2 meV per atom below the crystal, which counts as a tie, and its volume is about 7% smaller.", "The relaxed crystal is itself among the listed phases, one from the Materials Project, and the Materials Project or the COD lists a sample in its space group.", "No moments survive from a start with parallel spins.", "The band gap is direct, at X."]}, "run_times": {"relaxation_and_ground_state": ["r²SCAN single point, 2 runs (9 atoms): 3 s (6×6×6 k-mesh) and 7 s (4×4×4 k-mesh, spin-polarised) on 4 vCPUs (AMD EPYC).", "r²SCAN relaxation (9 atoms, 4×4×4 k-mesh, 5 steps): 7 s on 4 vCPUs (AMD EPYC).", "r²SCAN single point with band energies, 3 runs (9 atoms, 4×4×4 k-mesh): from 6 s (bands at 11 k-points) to 8 s (bands at 32 k-points) on 4 vCPUs (AMD EPYC), summing to 21 s.", "Together these used 2.5 vCPU-minutes."]}}